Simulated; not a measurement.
{"step": "Ru(acac)3* → Ru(acac)2* + acac*", "covered_by": "H*, 12 in the cell, or 7.5 a nm²", "abbreviations": {"acac": "acetylacetonate, C5H7O2"}, "face": "Ru(0001)", "about": "Part of a network of reactions for the thermal atomic layer deposition of Ru on itself. The slab was cut from the crystal at rev-vdW-DF2's lattice (a = 2.711, c = 4.276 Å), and is 6.4 Å thick, with its lowest 50% of atoms held. In rev-vdW-DF2's tests of this slab with Cl, CO and an adatom, a finer k-mesh than the energies' moved an energy of adsorption by up to 0.01 eV (0.5%), a wider cell (where the site was the same) by 0.01 eV (0.6%), and more held layers by 0.07 eV (3.3%), where the percentages are of those energies' mean size.", "method": "Plane-wave PAW DFT in our DFT code. rev-vdW-DF2 made the structures and vibrations, from starts that learned potentials proposed, and r²SCAN+rVV10, optB88-vdW and RPBE are single points on those structures. optB88-vdW is close kin to rev-vdW-DF2, so their agreement shows little. RPBE has no dispersion, so it binds large fragments too weakly, to the slab and to each other. A star marks what is adsorbed. Energies are electronic, with no zero-point energy unless they say so. PET-MAD ran with D3 dispersion. The slab is Ru100, with its lowest 50 atoms held, in a cell of 1.59 nm² by 27.5 Å, with a dipole correction. Its k-mesh is 2×2 shifted for structures and 3×3 shifted for energies, which are extrapolated from a Gaussian smearing of 0.2 eV. Each energy had a search for lower electronic states. rev-vdW-DF2's also tested for a magnet, and the other methods have spin only where it found one. In a bond or a structure the slab's atoms are marked (s) and the layer's (l), and z is from the slab's highest atom under the layer alone. Atoms count as bonded within 1.22 times the sum of their covalent radii plus 0.1 Å, and hollows of different stacking aren't told apart. Wavenumbers are with the slab held still, so by the reduced mass the stretch of a bond to one of its atoms is too low, by up to about half where that atom is much the lighter. The layer is held still too, so the stretch of a heavy atom's bond to one of its light atoms can be several times too low. The layer's copies are spectators, and whatever the equation names is added to them. Every structure has that same count, which stay whole on the slab but are arranged anew, and its energy is taken against the layer alone, as its own search arranged it, which needn't be the lowest way. What is added can squeeze the spectators into the rest of a small cell, which can cost more than on a wide face at this coverage. Only a metal atom that is added, bare or in a complex, may bond to spectators, and not if one of its ligands is their like. Any other bond to one counts as another species, and so as another step. Whether such a layer would form, or last at a process's temperature, isn't tested here. Each reactant and product is at its lowest found, in a cell of its own with the whole layer. But Ru(acac)3* was sought by landing the free molecule, so a lower form may lie behind a barrier. A path may pass through such a form, and the values still count from the given one.", "the_layer_alone_in_rev-vdW-DF2": {"copies_by_their_bonds": {"H to 3 Ru": 12}}, "search": "The learned potential PET-MAD began 32 scans, tried tops in 80 further arrangements of the spectators, and refined the lowest. DFT tried 2 of its lowest paths, and a lower one may exist. Moves between sites, of the spectators too, are taken to be faster than the step.", "known_errors": ["Against 15 barriers of small molecules on Ru, Rh, Ir and NiAl, derived from measurements (three are those of functionals that match molecular beams, one of them RPBE), the mean absolute error was 0.41 eV (46% of the mean size) in rev-vdW-DF2, 0.50 (55%) in r²SCAN+rVV10, 0.35 (39%) in optB88-vdW and 0.16 (18%) in RPBE. On average rev-vdW-DF2 put the 7 from the gas 0.56 eV (77%) too low, the 5 splittings on the surface 0.29 eV (31%) too low and the 3 recombinations 0.28 eV (22%) too high. In rev-vdW-DF2, 29 differences between them of over 0.2 eV (0.87 on average) were 58% off, and 86% had the right sign. So rev-vdW-DF2 missed our pass mark (0.2 eV and 25%, with differences under 50% off and 85% right in sign). RPBE met it. Trends between faces are barely tested. No measured case had a halogen, a precursor or a large ligand, or was on Mo or a silicide.", "In all 26 whole reactions that were checked against tabulated enthalpies (of metal halides, carbonyls and RuO₄), all four methods put the way from the gaseous precursor to the film too far uphill, by a mean 1.6 to 1.9 eV a molecule (47% to 57% of the mean size). Their spread doesn't show this error, and how it's shared among the steps is unknown.", "That check is of clean faces. Among spectators only two values were checked, water's binding among O on Ru and CO's barrier to burning among O on Rh (with 0.44 of a layer, against the measured 0.5), and the mean absolute error was 0.18 eV (20% of the mean size) in rev-vdW-DF2, 0.33 (37%) in r²SCAN+rVV10, 0.18 (21%) in optB88-vdW and 0.27 (30%) in RPBE. These are too few for a pass.", "A lower arrangement may exist. A fragment that is no step's reactant has seldom had such a start.", "Of 161 random states and tops on covered faces, a search twice as long from another seed found one lower by over 0.1 eV for 29 (18%), by 1.12 eV at most, and only a higher one for 25. It found one for 1 of the 2 that had none.", "In 14 random cases with no spin in the narrower cells, VASP's r²SCAN+rVV10 gave the saddles' heights over their two ends within 0.008 eV of this program's on average (1.0% of their mean size), and 0.04 eV at worst."], "outcome": "The top is a saddle that was converged on DFT's forces, with a negative curvature along its mode. DFT relaxations from its two sides gave the structures before and after it. Those could stop at 0.05 eV/Å, so either may be a shelf and no true minimum. It's the highest point of a path of several stages, not all of which DFT followed. The reactants are still whole on both sides of this saddle, so it only changes how they're bound. A further search went on from there towards the products, and its top lies 0.29 eV lower in rev-vdW-DF2.", "top_above_the_reactants_eV": {"covered": {"rev-vdW-DF2": 0.27, "r²SCAN+rVV10": 0.3, "optB88-vdW": 0.27, "RPBE": 0.22, "range": "0.08 eV, 30% of their mean size (0.03 eV without RPBE)"}, "clean": {"rev-vdW-DF2": 0.41, "r²SCAN+rVV10": 0.45, "optB88-vdW": 0.37, "RPBE": 0.32}}, "top_above_the_free_molecule_eV": {"covered": {"rev-vdW-DF2": -2.51, "r²SCAN+rVV10": -3.03, "optB88-vdW": -2.49, "RPBE": 1.77, "range": "4.80 eV, 196% of their mean size (0.54 eV without RPBE)", "signs": "differ, but only by RPBE's"}, "clean": {"rev-vdW-DF2": -2.89, "r²SCAN+rVV10": -3.43, "optB88-vdW": -2.86, "RPBE": 1.33}}, "rise_of_the_top_from_the_clean_face_eV": {"rev-vdW-DF2": 0.37, "r²SCAN+rVV10": 0.4, "optB88-vdW": 0.36, "RPBE": 0.44, "range": "0.08 eV, 20% of their mean size (0.04 eV without RPBE)", "signs": "agree"}, "rates": {"about": "By transition-state theory, at kT/h over the highest in free energy of the top and the two sides, with no tunnelling, diffusion or count of equivalent paths. Where two fragments meet, a constant is per site, and is to be multiplied by both coverages. The adsorbate's atoms vibrate harmonically on a rigid slab, with imaginary modes and those under 50 cm⁻¹ raised to that, which understates the entropy of what is loosely bound. They leave out the layer's own vibrations and the entropy of its arrangements. The products apart have no energy here, so no rise to them is counted.", "°C": [200, 300, 400], "forward": {"rev-vdW-DF2_zero_point_change_to_the_top_eV": -0.01, "rev-vdW-DF2_prefactor_over_the_top_at_300_°C_per_s": "3.5e+12", "log10_rate_constant_per_s": {"rev-vdW-DF2": [9.7, 10.2, 10.6], "r²SCAN+rVV10": [9.4, 10.0, 10.4], "optB88-vdW": [9.7, 10.2, 10.6], "RPBE": [10.2, 10.6, 11.0], "range": [0.8, 0.6, 0.6], "range_without_RPBE": [0.3, 0.2, 0.2]}}, "from_the_gas": {"about": "Of an ideal gas that is trapped at every collision, and then either leaves or takes this step, on 15 sites a nm². It assumes a free way to where the path begins, which may be a ready hole in the layer, so the real chance may be orders of magnitude lower.", "collisions_per_site_and_s_at_10_Pa": [4000.0, 3700.0, 3400.0], "log10_chance_per_collision_if_the_way_in_is_free": {"rev-vdW-DF2": [0.0, 0.0, 0.0], "r²SCAN+rVV10": [0.0, 0.0, 0.0], "optB88-vdW": [0.0, 0.0, 0.0], "RPBE": [-29.4, -26.1, -23.8], "range": [29.4, 26.1, 23.8], "range_without_RPBE": [0.0, 0.0, 0.0]}}}, "in_rev-vdW-DF2": {"apart": {"Ru(acac)3*": "C to 1 Ru (×5); O to 1 Ru (×3)"}, "along_the_path": {"before": {"eV_against_the_top_on_the_structures_mesh": -0.27, "parting_Ru1–O43_Å": 2.06, "bonded": "Ru to 1 Ru; C to 1 Ru (×5); O to 1 Ru (×3)"}, "top": {"eV_against_the_top_on_the_structures_mesh": 0.0, "parting_Ru1–O43_Å": 2.09, "bonded": "Ru to 1 Ru; C to 1 Ru (×5); O to 1 Ru (×3)"}, "after": {"eV_against_the_top_on_the_structures_mesh": -0.39, "parting_Ru1–O43_Å": 2.18, "bonded": "Ru to 3 Ru; C to 1 Ru (×4); O to 1 Ru (×2); O to 2 Ru"}}, "at_the_top": {"bonds_to_the_slab_Å": {"Ru1–Ru(s)": [2.77], "C6–Ru(s)": [2.15], "O7–Ru(s)": [2.02], "C8–Ru(s)": [2.29], "C34–Ru(s)": [2.2], "O35–Ru(s)": [2.07], "C36–Ru(s)": [2.3], "C38–Ru(s)": [2.29], "O43–Ru(s)": [2.13]}, "own_bonds_Å": {"C2–C6": 1.51, "Ru1–O7": 2.08, "C6–O7": 1.43, "C6–C8": 1.5, "C8–C10": 1.44, "C10–C11": 1.51, "Ru1–O15": 2.02, "C10–O15": 1.28, "C16–C20": 1.51, "Ru1–O21": 2.03, "C20–O21": 1.28, "C20–C22": 1.4, "C22–C24": 1.4, "C24–C25": 1.51, "Ru1–O29": 2.02, "C24–O29": 1.28, "C30–C34": 1.52, "C34–O35": 1.39, "C34–C36": 1.47, "C36–C38": 1.44, "C38–C39": 1.51, "Ru1–O43": 2.09, "C38–O43": 1.38}, "bader_charge_e": -1.19, "bader_charges_e": {"Ru1": 1.31, "C2": 0.03, "C6": 0.32, "O7": -0.95, "C8": -0.15, "C10": 0.75, "C11": 0.02, "O15": -1.09, "C16": 0.02, "C20": 0.75, "O21": -1.06, "C22": -0.05, "C24": 0.72, "C25": 0.02, "O29": -1.04, "C30": 0.03, "C34": 0.42, "O35": -0.98, "C36": -0.12, "C38": 0.45, "C39": 0.03, "O43": -1.03}, "work_function_eV": {"the_layer_alone": 5.31, "with_it": 3.78}, "wavenumbers_cm-1": "11i 25 54 57 67 79 83 86 99 114 139 147 153 160 165 177 185 196 202 211 222 227 232 245 255 258 260 267 271 274 292 299 311 323 355 380 397 415 422 427 439 454 508 509 534 558 559 568 590 600 635 641 662 669 758 762 773 808 811 863 896 928 932 933 945 988 989 999 1001 1001 1003 1008 1010 1014 1016 1059 1062 1132 1151 1176 1179 1188 1263 1265 1335 1336 1340 1345 1345 1347 1358 1392 1396 1402 1404 1407 1412 1414 1418 1421 1421 1424 1426 1438 1446 1458 1509 1528 2890 2911 2935 2945 2949 2952 2955 2956 2985 2999 3010 3013 3014 3015 3022 3028 3034 3040 3051 3051 3113", "to_the_nearest_spectators_Å": ["H31–H(l) 2.39", "H40–H(l) 2.47", "H12–H(l) 2.53"], "structure_Å": "Ru1 0.00 0.00 2.60; C2 2.32 3.18 3.02; H3 1.95 2.91 4.03; H4 2.47 4.27 2.98; H5 3.29 2.69 2.84; C6 1.31 2.77 1.97; O7 1.32 1.36 1.74; C8 -0.06 3.36 2.12; H9 0.01 4.44 2.34; C10 -1.12 2.75 2.89; C11 -2.20 3.62 3.48; H12 -2.17 4.64 3.08; H13 -2.06 3.65 4.57; H14 -3.19 3.18 3.28; O15 -1.20 1.52 3.19; C16 -1.96 -1.51 6.14; H17 -1.86 -2.61 6.21; H18 -2.93 -1.29 5.69; H19 -1.92 -1.11 7.16; C20 -0.85 -0.94 5.29; O21 -1.04 -1.01 4.03; C22 0.29 -0.43 5.92; H23 0.35 -0.50 7.01; C24 1.38 0.12 5.24; C25 2.64 0.50 5.98; H26 3.49 -0.05 5.55; H27 2.56 0.28 7.05; H28 2.84 1.57 5.84; O29 1.43 0.36 3.98; C30 -2.83 -3.43 3.10; H31 -3.84 -3.06 2.89; H32 -2.51 -3.06 4.09; H33 -2.87 -4.53 3.13; C34 -1.86 -2.96 2.04; O35 -1.98 -1.61 1.74; C36 -0.50 -3.52 2.14; H37 -0.53 -4.53 2.59; C38 0.82 -2.97 2.16; C39 1.87 -3.71 2.96; H40 2.88 -3.47 2.60; H41 1.73 -4.80 2.93; H42 1.81 -3.37 4.01; O43 1.16 -1.64 2.03; Ru(s) 0.35 0.94 0.02; Ru(s) 1.74 3.34 -0.06; Ru(s) -0.95 3.32 0.02; Ru(s) -2.28 -3.70 0.01; Ru(s) -1.03 -1.33 -0.07; Ru(s) 0.41 -3.74 0.04; Ru(s) 1.72 -1.42 -0.02; H(l) -5.01 -2.14 1.02; H(l) 4.49 -4.53 1.06; H(l) -3.65 4.89 1.04"}}, "notes": ["On the clean face, the reactants are still whole on both sides of the saddle, so it only changes how they're bound.", "In RPBE the reactant lies above the free molecule at this structure, so barriers and rates from that state mean little there."], "doubts": ["The barrier to getting through the layer from the gas has no estimate here, and may be what limits this step."], "run_times": ["a search for a fragment's layers with the learned potential PET-MAD (138 atoms): 2,236 s on 16 vCPUs (AMD EPYC).", "anneals by molecular dynamics, and relaxations with a learned potential, and not DFT (112 atoms): 96 s on one shared H100.", "relaxations with a learned potential, and not DFT (112 atoms): 1 s on one shared H100.", "rev-vdW-DF2 relaxation of a slab in our DFT code, 4 runs (112 atoms): 59 to 76 s each on 16 vCPUs (AMD EPYC).", "rev-vdW-DF2 single point on a slab in our DFT code, with a search for lower electronic states, 3 runs (112 atoms): 43 to 752 s each on 16 vCPUs (AMD EPYC).", "a search for a fragment's poses with the learned potential PET-MAD (143 atoms): 813 s on 16 vCPUs (AMD EPYC).", "a search for a step's saddles with the learned potential PET-MAD, 3 runs (143 to 155 atoms): 2,295 to 4,815 s each on 16 vCPUs (AMD EPYC, Intel Xeon).", "a search for a fragment's poses among spectators with the learned potential PET-MAD (155 atoms): 1,018 s on 16 vCPUs (Intel Xeon).", "rev-vdW-DF2 search for a saddle and its ends in our DFT code, with the learned potential PET-MAD choosing the steps, 2 runs (155 atoms): 3,429 to 7,304 s each on 16 vCPUs (Intel Xeon).", "r²SCAN+rVV10 single point on a slab in our DFT code, with a search for lower electronic states, 2 runs (112 to 155 atoms): 320 to 457 s each on 16 vCPUs (AMD EPYC).", "optB88-vdW single point on a slab in our DFT code, with a search for lower electronic states, 2 runs (112 to 155 atoms): 93 to 519 s each on 16 vCPUs (AMD EPYC, Intel Xeon).", "RPBE single point on a slab in our DFT code, with a search for lower electronic states, 2 runs (112 to 155 atoms): 63 to 125 s each on 16 vCPUs (AMD EPYC).", "a run of our DFT code that needed more memory (155 atoms): 717 s on 16 vCPUs (Intel Xeon).", "rev-vdW-DF2 single point on a slab in our DFT code, with a search for lower electronic states (155 atoms): 645 s on 32 vCPUs (Intel Xeon).", "rev-vdW-DF2 force constants of an adsorbate by finite differences in our DFT code, 8 runs (155 atoms): 1,142 to 4,415 s each on 16 vCPUs (AMD EPYC, Intel Xeon)."]}